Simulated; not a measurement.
{"formula": "Tl2HgPdCl6", "space_group": "C2/m", "property": "band gap", "method": {"name": "HSE06, without phonons or spin–orbit coupling, but for the values that name the coupling", "program": "dft", "known_error": "We have no test on such crystals, and in our tests on nine compounds of Pd, Pt or Ir without moments, none an oxide, fluoride or chloride, HSE06 missed the measured gap by 0.3 eV on average, either way."}, "notes": ["If this gap lies between the filled and the empty d levels of Pd, excitations within that shell can absorb light far below it.", "The change that spin–orbit coupling makes to the gap is from HSE06 made self-consistent with it.", "In our tests on five halides of Tl or Pb, HSE06's gap with the coupling was 0.4 to 1.0 eV narrower than the measured one.", "Coordinates of k are in the reciprocal axes of the conventional cell."], "values": {"band_gap_eV": 2.67, "gap_type": "indirect", "valence_top_at": "Γ", "conduction_bottom_at": "zone-boundary point k = (0.5, 0.5, 0)", "least_direct_gap_eV": 2.84, "least_direct_gap_at": "zone-boundary point k = (0.5, 0.5, 0)", "band_gap_with_spin_orbit_eV": 2.64, "least_direct_gap_with_spin_orbit_eV": 2.81}, "structure": {"cell": {"a": 11.612, "b": 6.852, "c": 7.857, "beta": 118.26}, "sites": [["Tl", "4i", 0.2178, 0, 0.7061], ["Hg", "2a", 0, 0, 0], ["Pd", "2d", 0, 0.5, 0.5], ["Cl", "4i", 0.2272, 0, 0.1363], ["Cl", "8j", 0.0519, 0.2621, 0.3384]], "relaxed_in": "r²SCAN+rVV10", "starting_structure": "a calculated one from the Alexandria database"}, "ground_state": {"method": "r²SCAN+rVV10", "program": "dft", "energy_above_hull_meV_per_atom": 21, "band_gap_eV": 1.43, "band_gap_with_spin_orbit_eV": 1.4, "magnetic_order": "none"}, "run_times": {"this_property": ["HSE06 single point with band energies, 2 runs (10 atoms): 11 s (16 k-points, bands at 2 k-points) and 37 s (60 k-points, bands at 4 k-points) on 16 vCPUs (Intel Xeon).", "HSE06+SOC single point with band energies (10 atoms, 16 k-points, bands at 2 k-points): 70 s on 16 vCPUs (Intel Xeon).", "Together these used 31 vCPU-minutes."]}}